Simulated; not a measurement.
{"series": "As in Ge", "what_changes": "the dopant's concentration, and with it the shape of its ordered array", "about": "These values are gathered from the members' own records, and the series may have further members that aren't given here. A pair of members is compared in the methods that have both. The methods disagree on it if two put it in opposite orders, each by more than any stated margin, and it's otherwise too close to tell if one is within that margin. Signs are counted likewise. A percentage is null where the mean size is within the margin. Agreement between methods doesn't show that they're right.", "quantities": [{"quantity": "free electrons for each dopant, with holes negative", "methods_and_checks": ["Plane-wave PAW calculations in VASP 6.6.1 (our patched build) of ordered supercells with the undoped lattice, on r²SCAN's structures (with rVV10 in a layered host), with no spin–orbit coupling. Our own script unfolds their bands onto the host's."], "members": [{"member": "0.463% of the Ge sites (2.0×10²⁰ cm⁻³)", "note": "In r²SCAN and TASK the undoped host has a valley further into the gap than the edge that is followed.", "r²SCAN": 1.0, "TASK": 1.0, "LAK": 1.0}, {"member": "0.781% of the Ge sites (3.4×10²⁰ cm⁻³)", "note": "In HSE06, r²SCAN, TASK and LAK its effect on the Fermi level is uncertain. In HSE06, r²SCAN and TASK the undoped host has a valley further into the gap than the edge that is followed.", "HSE06": 1.0, "r²SCAN": 1.0, "TASK": 1.0, "LAK": 1.0}, {"member": "1.56% of the Ge sites (6.8×10²⁰ cm⁻³)", "note": "In HSE06, r²SCAN and TASK the undoped host has a valley further into the gap than the edge that is followed.", "HSE06": 1.0, "r²SCAN": 1.0, "TASK": 1.0, "LAK": 1.0}, {"member": "1.85% of the Ge sites (8.1×10²⁰ cm⁻³)", "note": "In HSE06, r²SCAN, TASK and LAK its effect on the Fermi level is uncertain. In HSE06, r²SCAN and TASK the undoped host has a valley further into the gap than the edge that is followed.", "HSE06": 1.0, "r²SCAN": 1.0, "TASK": 1.0, "LAK": 1.0}, {"member": "3.12% of the Ge sites (1.4×10²¹ cm⁻³)", "note": "In HSE06, r²SCAN, TASK and LAK its effect on the Fermi level is uncertain. In HSE06, r²SCAN and TASK the undoped host has a valley further into the gap than the edge that is followed.", "HSE06": 1.0, "r²SCAN": 1.0, "TASK": 1.0, "LAK": 1.0}], "agreement": {"margin": 0.15, "all methods": {"on_each_member's_sign": {"agree": 5, "disagree": 0}, "on_each_pair's_order": {"agree": 0, "disagree": 0, "too_close_to_tell": 10}}, "TASK against r²SCAN": {"on_each_member's_sign": {"agree": 5, "disagree": 0}, "on_each_pair's_order": {"agree": 0, "disagree": 0, "too_close_to_tell": 10}, "mean_difference": 0.0, "mean_absolute_difference_as_percent_of_the_mean_size": 0.0, "mean_absolute_difference_in_changes_between_members_as_percent_of_their_mean_size": null}, "LAK against r²SCAN": {"on_each_member's_sign": {"agree": 5, "disagree": 0}, "on_each_pair's_order": {"agree": 0, "disagree": 0, "too_close_to_tell": 10}, "mean_difference": 0.0, "mean_absolute_difference_as_percent_of_the_mean_size": 0.0, "mean_absolute_difference_in_changes_between_members_as_percent_of_their_mean_size": null}, "HSE06 against r²SCAN": {"on_each_member's_sign": {"agree": 4, "disagree": 0}, "on_each_pair's_order": {"agree": 0, "disagree": 0, "too_close_to_tell": 6}, "mean_difference": 0.0, "mean_absolute_difference_as_percent_of_the_mean_size": 0.0, "mean_absolute_difference_in_changes_between_members_as_percent_of_their_mean_size": null}}}, {"quantity": "the change in the gap between the host's band edges, at the undoped lattice, in eV", "methods_and_checks": ["Plane-wave PAW calculations in VASP 6.6.1 (our patched build) of ordered supercells with the undoped lattice, on r²SCAN's structures (with rVV10 in a layered host), with no spin–orbit coupling. Our own script unfolds their bands onto the host's. None of these functionals has the carriers' dynamical screening, which narrows a real doped crystal's gap, and only the hybrid has part of their exchange. The gap's narrowing by carriers missed our check: for Si in β-Ga₂O₃ and Zn in GaAs, HSE06 gave only about 12% of that inferred from measurements, and the meta-GGAs about 5%. It missed our check on the differences between one host's dopants. The array's shape matters. For 147 dopants in two shapes of cell, scaled to one concentration, r²SCAN's change of gap differed by a median of 0.012 eV (28% of it), and for one in ten by over 0.04 eV, or more than its own size. The edges are the host's own, at Γ and at L, and each is the mean of any states that the dopant splits, at one k-point of the cell. Its own states, a split-off one or another valley may lie further into the gap."], "members": [{"member": "0.463% of the Ge sites (2.0×10²⁰ cm⁻³)", "note": "In r²SCAN and TASK the undoped host has a valley further into the gap than the edge that is followed.", "r²SCAN": -0.016, "TASK": -0.019, "LAK": -0.02}, {"member": "0.781% of the Ge sites (3.4×10²⁰ cm⁻³)", "note": "In HSE06, r²SCAN, TASK and LAK its effect on the Fermi level is uncertain. In HSE06, r²SCAN and TASK the undoped host has a valley further into the gap than the edge that is followed.", "HSE06": -0.035, "r²SCAN": -0.023, "TASK": -0.026, "LAK": -0.025}, {"member": "1.56% of the Ge sites (6.8×10²⁰ cm⁻³)", "note": "In HSE06, r²SCAN and TASK the undoped host has a valley further into the gap than the edge that is followed.", "HSE06": -0.043, "r²SCAN": -0.022, "TASK": -0.027, "LAK": -0.027}, {"member": "1.85% of the Ge sites (8.1×10²⁰ cm⁻³)", "note": "In HSE06, r²SCAN, TASK and LAK its effect on the Fermi level is uncertain. In HSE06, r²SCAN and TASK the undoped host has a valley further into the gap than the edge that is followed.", "HSE06": -0.088, "r²SCAN": -0.055, "TASK": -0.067, "LAK": -0.067}, {"member": "3.12% of the Ge sites (1.4×10²¹ cm⁻³)", "note": "In HSE06, r²SCAN, TASK and LAK its effect on the Fermi level is uncertain. In HSE06, r²SCAN and TASK the undoped host has a valley further into the gap than the edge that is followed.", "HSE06": -0.043, "r²SCAN": -0.027, "TASK": -0.035, "LAK": -0.036}], "agreement": {"margin": 0.01, "all methods": {"on_each_member's_sign": {"agree": 5, "disagree": 0}, "on_each_pair's_order": {"agree": 5, "disagree": 0, "too_close_to_tell": 5}}, "TASK against r²SCAN": {"on_each_member's_sign": {"agree": 5, "disagree": 0}, "on_each_pair's_order": {"agree": 5, "disagree": 0, "too_close_to_tell": 5}, "mean_difference": -0.0062, "mean_absolute_difference_as_percent_of_the_mean_size": 21.7, "mean_absolute_difference_in_changes_between_members_as_percent_of_their_mean_size": 27.7}, "LAK against r²SCAN": {"on_each_member's_sign": {"agree": 5, "disagree": 0}, "on_each_pair's_order": {"agree": 5, "disagree": 0, "too_close_to_tell": 5}, "mean_difference": -0.0064, "mean_absolute_difference_as_percent_of_the_mean_size": 22.4, "mean_absolute_difference_in_changes_between_members_as_percent_of_their_mean_size": 30.1}, "HSE06 against r²SCAN": {"on_each_member's_sign": {"agree": 4, "disagree": 0}, "on_each_pair's_order": {"agree": 3, "disagree": 0, "too_close_to_tell": 3}, "mean_difference": -0.0205, "mean_absolute_difference_as_percent_of_the_mean_size": 64.6, "mean_absolute_difference_in_changes_between_members_as_percent_of_their_mean_size": 66.0}}}, {"quantity": "the Fermi level's depth into the conduction band, in eV", "methods_and_checks": ["Plane-wave PAW calculations in VASP 6.6.1 (our patched build) of ordered supercells with the undoped lattice, on r²SCAN's structures (with rVV10 in a layered host), with no spin–orbit coupling. Our own script unfolds their bands onto the host's. The rise of the absorption edge, or of the Fermi level over the valence edge, missed our check: for 10 donors in oxides and GaN, HSE06's was always above the measured one, by a median of 0.24 eV, or 82%, and the meta-GGAs' by 0.23 to 0.29 eV. It had the right order in 39 of the 41 pairs of one lab's samples that differ by over 0.05 eV. Between two shapes of cell, for 120 donors and acceptors in r²SCAN, the dopant's effect on the Fermi level differed by a median of 0.006 eV (2% of its depth), and for one in ten by over 0.04 eV (9%). Its effect on the mass differed by under 4% of the mass for nine in ten."], "members": [{"member": "0.463% of the Ge sites (2.0×10²⁰ cm⁻³)", "note": "In r²SCAN and TASK the undoped host has a valley further into the gap than the edge that is followed.", "r²SCAN": 0.2, "TASK": 0.186, "LAK": 0.178}, {"member": "0.781% of the Ge sites (3.4×10²⁰ cm⁻³)", "note": "In HSE06, r²SCAN, TASK and LAK its effect on the Fermi level is uncertain. In HSE06, r²SCAN and TASK the undoped host has a valley further into the gap than the edge that is followed.", "HSE06": 0.298, "r²SCAN": 0.294, "TASK": 0.277, "LAK": 0.274}, {"member": "1.56% of the Ge sites (6.8×10²⁰ cm⁻³)", "note": "In HSE06, r²SCAN and TASK the undoped host has a valley further into the gap than the edge that is followed.", "HSE06": 0.373, "r²SCAN": 0.378, "TASK": 0.378, "LAK": 0.337}, {"member": "1.85% of the Ge sites (8.1×10²⁰ cm⁻³)", "note": "In HSE06, r²SCAN, TASK and LAK its effect on the Fermi level is uncertain. In HSE06, r²SCAN and TASK the undoped host has a valley further into the gap than the edge that is followed.", "HSE06": 0.471, "r²SCAN": 0.462, "TASK": 0.479, "LAK": 0.429}, {"member": "3.12% of the Ge sites (1.4×10²¹ cm⁻³)", "note": "In HSE06, r²SCAN, TASK and LAK its effect on the Fermi level is uncertain. In HSE06, r²SCAN and TASK the undoped host has a valley further into the gap than the edge that is followed.", "HSE06": 0.502, "r²SCAN": 0.514, "TASK": 0.533, "LAK": 0.468}], "agreement": {"margin": 0.03, "all methods": {"on_each_member's_sign": {"agree": 5, "disagree": 0}, "on_each_pair's_order": {"agree": 10, "disagree": 0}}, "TASK against r²SCAN": {"on_each_member's_sign": {"agree": 5, "disagree": 0}, "on_each_pair's_order": {"agree": 10, "disagree": 0}, "mean_difference": 0.001, "mean_absolute_difference_as_percent_of_the_mean_size": 3.6, "mean_absolute_difference_in_changes_between_members_as_percent_of_their_mean_size": 12.9}, "LAK against r²SCAN": {"on_each_member's_sign": {"agree": 5, "disagree": 0}, "on_each_pair's_order": {"agree": 10, "disagree": 0}, "mean_difference": -0.0324, "mean_absolute_difference_as_percent_of_the_mean_size": 8.8, "mean_absolute_difference_in_changes_between_members_as_percent_of_their_mean_size": 8.9}, "HSE06 against r²SCAN": {"on_each_member's_sign": {"agree": 4, "disagree": 0}, "on_each_pair's_order": {"agree": 6, "disagree": 0}, "mean_difference": -0.001, "mean_absolute_difference_as_percent_of_the_mean_size": 1.8, "mean_absolute_difference_in_changes_between_members_as_percent_of_their_mean_size": 9.7}}}, {"quantity": "the electrons' optical mass, in free electron masses", "methods_and_checks": ["Plane-wave PAW calculations in VASP 6.6.1 (our patched build) of ordered supercells with the undoped lattice, on r²SCAN's structures (with rVV10 in a layered host), with no spin–orbit coupling. Our own script unfolds their bands onto the host's. The masses missed our check against measured plasma energies: for 10 pairs of host and dopant, HSE06's median error was 32%, and the meta-GGAs' 19 to 34%. In HSE06, Mo in In₂O₃ got no mass, and counts as a miss. P in Ge was within 1%, Sn in In₂O₃ about 10% too light, C in GaAs 45% too heavy, and Nb in SrTiO₃ 65% too light. Two labs' masses for Al in ZnO themselves differ by a factor of 1.8. Between two shapes of cell, for 120 donors and acceptors in r²SCAN, the dopant's effect on the Fermi level differed by a median of 0.006 eV (2% of its depth), and for one in ten by over 0.04 eV (9%). Its effect on the mass differed by under 4% of the mass for nine in ten."], "members": [{"member": "0.463% of the Ge sites (2.0×10²⁰ cm⁻³)", "note": "In r²SCAN and TASK the undoped host has a valley further into the gap than the edge that is followed.", "r²SCAN": 0.138, "TASK": 0.143, "LAK": 0.157}, {"member": "0.781% of the Ge sites (3.4×10²⁰ cm⁻³)", "note": "In HSE06, r²SCAN, TASK and LAK its effect on the Fermi level is uncertain. In HSE06, r²SCAN and TASK the undoped host has a valley further into the gap than the edge that is followed.", "HSE06": 0.142, "r²SCAN": 0.141, "TASK": 0.145, "LAK": 0.155}, {"member": "1.56% of the Ge sites (6.8×10²⁰ cm⁻³)", "note": "In HSE06, r²SCAN and TASK the undoped host has a valley further into the gap than the edge that is followed.", "HSE06": 0.171, "r²SCAN": 0.172, "TASK": 0.172, "LAK": 0.187}, {"member": "1.85% of the Ge sites (8.1×10²⁰ cm⁻³)", "note": "In HSE06, r²SCAN, TASK and LAK its effect on the Fermi level is uncertain. In HSE06, r²SCAN and TASK the undoped host has a valley further into the gap than the edge that is followed.", "HSE06": 0.177, "r²SCAN": 0.178, "TASK": 0.173, "LAK": 0.191}, {"member": "3.12% of the Ge sites (1.4×10²¹ cm⁻³)", "note": "In HSE06, r²SCAN, TASK and LAK its effect on the Fermi level is uncertain. In HSE06, r²SCAN and TASK the undoped host has a valley further into the gap than the edge that is followed.", "HSE06": 0.201, "r²SCAN": 0.203, "TASK": 0.196, "LAK": 0.216}], "agreement": {"margin": 0.02, "all methods": {"on_each_member's_sign": {"agree": 5, "disagree": 0}, "on_each_pair's_order": {"agree": 8, "disagree": 0, "too_close_to_tell": 2}}, "TASK against r²SCAN": {"on_each_member's_sign": {"agree": 5, "disagree": 0}, "on_each_pair's_order": {"agree": 8, "disagree": 0, "too_close_to_tell": 2}, "mean_difference": -0.0006, "mean_absolute_difference_as_percent_of_the_mean_size": 2.5, "mean_absolute_difference_in_changes_between_members_as_percent_of_their_mean_size": 19.8}, "LAK against r²SCAN": {"on_each_member's_sign": {"agree": 5, "disagree": 0}, "on_each_pair's_order": {"agree": 8, "disagree": 0, "too_close_to_tell": 2}, "mean_difference": 0.0148, "mean_absolute_difference_as_percent_of_the_mean_size": 8.9, "mean_absolute_difference_in_changes_between_members_as_percent_of_their_mean_size": 8.4}, "HSE06 against r²SCAN": {"on_each_member's_sign": {"agree": 4, "disagree": 0}, "on_each_pair's_order": {"agree": 5, "disagree": 0, "too_close_to_tell": 1}, "mean_difference": -0.00075, "mean_absolute_difference_as_percent_of_the_mean_size": 0.7, "mean_absolute_difference_in_changes_between_members_as_percent_of_their_mean_size": 4.7}}}, {"quantity": "the electrons' optical mass over that of the undoped host's rigid bands with as many, less one, in %", "methods_and_checks": ["Plane-wave PAW calculations in VASP 6.6.1 (our patched build) of ordered supercells with the undoped lattice, on r²SCAN's structures (with rVV10 in a layered host), with no spin–orbit coupling. Our own script unfolds their bands onto the host's. Between two shapes of cell, for 120 donors and acceptors in r²SCAN, the dopant's effect on the Fermi level differed by a median of 0.006 eV (2% of its depth), and for one in ten by over 0.04 eV (9%). Its effect on the mass differed by under 4% of the mass for nine in ten."], "members": [{"member": "0.463% of the Ge sites (2.0×10²⁰ cm⁻³)", "note": "In r²SCAN and TASK the undoped host has a valley further into the gap than the edge that is followed.", "r²SCAN": 3.0, "TASK": 4.0, "LAK": 5.0}, {"member": "0.781% of the Ge sites (3.4×10²⁰ cm⁻³)", "note": "In HSE06, r²SCAN, TASK and LAK its effect on the Fermi level is uncertain. In HSE06, r²SCAN and TASK the undoped host has a valley further into the gap than the edge that is followed.", "HSE06": -2.0, "r²SCAN": -2.0, "TASK": -3.0, "LAK": -1.0}, {"member": "1.56% of the Ge sites (6.8×10²⁰ cm⁻³)", "note": "In HSE06, r²SCAN and TASK the undoped host has a valley further into the gap than the edge that is followed.", "HSE06": 3.0, "r²SCAN": 4.0, "TASK": 4.0, "LAK": 5.0}, {"member": "1.85% of the Ge sites (8.1×10²⁰ cm⁻³)", "note": "In HSE06, r²SCAN, TASK and LAK its effect on the Fermi level is uncertain. In HSE06, r²SCAN and TASK the undoped host has a valley further into the gap than the edge that is followed.", "HSE06": 1.0, "r²SCAN": 2.0, "TASK": 2.0, "LAK": 2.0}, {"member": "3.12% of the Ge sites (1.4×10²¹ cm⁻³)", "note": "In HSE06, r²SCAN, TASK and LAK its effect on the Fermi level is uncertain. In HSE06, r²SCAN and TASK the undoped host has a valley further into the gap than the edge that is followed.", "HSE06": 0.0, "r²SCAN": 1.0, "TASK": 1.0, "LAK": 1.0}], "agreement": {"margin": 8.0, "all methods": {"on_each_member's_sign": {"agree": 0, "disagree": 0, "too_close_to_tell": 5}, "on_each_pair's_order": {"agree": 0, "disagree": 0, "too_close_to_tell": 10}}, "TASK against r²SCAN": {"on_each_member's_sign": {"agree": 0, "disagree": 0, "too_close_to_tell": 5}, "on_each_pair's_order": {"agree": 0, "disagree": 0, "too_close_to_tell": 10}, "mean_difference": 0.0, "mean_absolute_difference_as_percent_of_the_mean_size": null, "mean_absolute_difference_in_changes_between_members_as_percent_of_their_mean_size": null}, "LAK against r²SCAN": {"on_each_member's_sign": {"agree": 0, "disagree": 0, "too_close_to_tell": 5}, "on_each_pair's_order": {"agree": 0, "disagree": 0, "too_close_to_tell": 10}, "mean_difference": 0.8, "mean_absolute_difference_as_percent_of_the_mean_size": null, "mean_absolute_difference_in_changes_between_members_as_percent_of_their_mean_size": null}, "HSE06 against r²SCAN": {"on_each_member's_sign": {"agree": 0, "disagree": 0, "too_close_to_tell": 4}, "on_each_pair's_order": {"agree": 0, "disagree": 0, "too_close_to_tell": 6}, "mean_difference": -0.75, "mean_absolute_difference_as_percent_of_the_mean_size": null, "mean_absolute_difference_in_changes_between_members_as_percent_of_their_mean_size": null}}}, {"quantity": "the rise of the vertical absorption edge with electrons, at the undoped lattice, in eV", "methods_and_checks": ["Plane-wave PAW calculations in VASP 6.6.1 (our patched build) of ordered supercells with the undoped lattice, on r²SCAN's structures (with rVV10 in a layered host), with no spin–orbit coupling. Our own script unfolds their bands onto the host's. None of these functionals has the carriers' dynamical screening, which narrows a real doped crystal's gap, and only the hybrid has part of their exchange. The rise of the absorption edge, or of the Fermi level over the valence edge, missed our check: for 10 donors in oxides and GaN, HSE06's was always above the measured one, by a median of 0.24 eV, or 82%, and the meta-GGAs' by 0.23 to 0.29 eV. It had the right order in 39 of the 41 pairs of one lab's samples that differ by over 0.05 eV."], "members": [{"member": "0.463% of the Ge sites (2.0×10²⁰ cm⁻³)", "note": "In r²SCAN and TASK the undoped host has a valley further into the gap than the edge that is followed.", "r²SCAN": 0.251, "TASK": 0.253, "LAK": 0.13}, {"member": "0.781% of the Ge sites (3.4×10²⁰ cm⁻³)", "note": "In HSE06, r²SCAN, TASK and LAK its effect on the Fermi level is uncertain. In HSE06, r²SCAN and TASK the undoped host has a valley further into the gap than the edge that is followed.", "HSE06": 0.308, "r²SCAN": 0.341, "TASK": 0.34, "LAK": 0.224}, {"member": "1.56% of the Ge sites (6.8×10²⁰ cm⁻³)", "note": "In HSE06, r²SCAN and TASK the undoped host has a valley further into the gap than the edge that is followed.", "HSE06": 0.38, "r²SCAN": 0.432, "TASK": 0.449, "LAK": 0.289}, {"member": "1.85% of the Ge sites (8.1×10²⁰ cm⁻³)", "note": "In HSE06, r²SCAN, TASK and LAK its effect on the Fermi level is uncertain. In HSE06, r²SCAN and TASK the undoped host has a valley further into the gap than the edge that is followed.", "HSE06": 0.434, "r²SCAN": 0.484, "TASK": 0.513, "LAK": 0.343}, {"member": "3.12% of the Ge sites (1.4×10²¹ cm⁻³)", "note": "In HSE06, r²SCAN, TASK and LAK its effect on the Fermi level is uncertain. In HSE06, r²SCAN and TASK the undoped host has a valley further into the gap than the edge that is followed.", "HSE06": 0.515, "r²SCAN": 0.569, "TASK": 0.608, "LAK": 0.419}], "agreement": {"margin": 0.03, "all methods": {"on_each_member's_sign": {"agree": 5, "disagree": 0}, "on_each_pair's_order": {"agree": 10, "disagree": 0}}, "TASK against r²SCAN": {"on_each_member's_sign": {"agree": 5, "disagree": 0}, "on_each_pair's_order": {"agree": 10, "disagree": 0}, "mean_difference": 0.0172, "mean_absolute_difference_as_percent_of_the_mean_size": 4.2, "mean_absolute_difference_in_changes_between_members_as_percent_of_their_mean_size": 13.7}, "LAK against r²SCAN": {"on_each_member's_sign": {"agree": 5, "disagree": 0}, "on_each_pair's_order": {"agree": 10, "disagree": 0}, "mean_difference": -0.134, "mean_absolute_difference_as_percent_of_the_mean_size": 32.4, "mean_absolute_difference_in_changes_between_members_as_percent_of_their_mean_size": 11.3}, "HSE06 against r²SCAN": {"on_each_member's_sign": {"agree": 4, "disagree": 0}, "on_each_pair's_order": {"agree": 6, "disagree": 0}, "mean_difference": -0.0472, "mean_absolute_difference_as_percent_of_the_mean_size": 10.4, "mean_absolute_difference_in_changes_between_members_as_percent_of_their_mean_size": 8.8}}}, {"quantity": "the change in the gap once the lattice is free, in eV", "methods_and_checks": ["Plane-wave PAW calculations in VASP 6.6.1 (our patched build) of ordered supercells with the undoped lattice, on r²SCAN's structures (with rVV10 in a layered host), with no spin–orbit coupling. Our own script unfolds their bands onto the host's. None of these functionals has the carriers' dynamical screening, which narrows a real doped crystal's gap, and only the hybrid has part of their exchange. The gap's narrowing by carriers missed our check: for Si in β-Ga₂O₃ and Zn in GaAs, HSE06 gave only about 12% of that inferred from measurements, and the meta-GGAs about 5%. It missed our check on the differences between one host's dopants. The array's shape matters. For 147 dopants in two shapes of cell, scaled to one concentration, r²SCAN's change of gap differed by a median of 0.012 eV (28% of it), and for one in ten by over 0.04 eV, or more than its own size. The edges are the host's own, at Γ and at L, and each is the mean of any states that the dopant splits, at one k-point of the cell. Its own states, a split-off one or another valley may lie further into the gap. To that is added the undoped host's change of gap, in r²SCAN, under the strain that would free the doped cell."], "members": [{"member": "0.781% of the Ge sites (3.4×10²⁰ cm⁻³)", "note": "In HSE06, r²SCAN, TASK and LAK its effect on the Fermi level is uncertain. In HSE06, r²SCAN and TASK the undoped host has a valley further into the gap than the edge that is followed.", "HSE06": -0.045, "r²SCAN": -0.033, "TASK": -0.036, "LAK": -0.035}, {"member": "1.56% of the Ge sites (6.8×10²⁰ cm⁻³)", "note": "In HSE06, r²SCAN and TASK the undoped host has a valley further into the gap than the edge that is followed.", "HSE06": -0.062, "r²SCAN": -0.041, "TASK": -0.046, "LAK": -0.046}, {"member": "1.85% of the Ge sites (8.1×10²⁰ cm⁻³)", "note": "In HSE06, r²SCAN, TASK and LAK its effect on the Fermi level is uncertain. In HSE06, r²SCAN and TASK the undoped host has a valley further into the gap than the edge that is followed.", "HSE06": -0.11, "r²SCAN": -0.076, "TASK": -0.089, "LAK": -0.088}, {"member": "3.12% of the Ge sites (1.4×10²¹ cm⁻³)", "note": "In HSE06, r²SCAN, TASK and LAK its effect on the Fermi level is uncertain. In HSE06, r²SCAN and TASK the undoped host has a valley further into the gap than the edge that is followed.", "HSE06": -0.075, "r²SCAN": -0.059, "TASK": -0.067, "LAK": -0.068}], "agreement": {"margin": 0.01, "all methods": {"on_each_member's_sign": {"agree": 4, "disagree": 0}, "on_each_pair's_order": {"agree": 5, "disagree": 0, "too_close_to_tell": 1}}, "r²SCAN against HSE06": {"on_each_member's_sign": {"agree": 4, "disagree": 0}, "on_each_pair's_order": {"agree": 5, "disagree": 0, "too_close_to_tell": 1}, "mean_difference": 0.0207, "mean_absolute_difference_as_percent_of_the_mean_size": 28.4, "mean_absolute_difference_in_changes_between_members_as_percent_of_their_mean_size": 34.1}, "TASK against HSE06": {"on_each_member's_sign": {"agree": 4, "disagree": 0}, "on_each_pair's_order": {"agree": 5, "disagree": 0, "too_close_to_tell": 1}, "mean_difference": 0.0135, "mean_absolute_difference_as_percent_of_the_mean_size": 18.5, "mean_absolute_difference_in_changes_between_members_as_percent_of_their_mean_size": 22.1}, "LAK against HSE06": {"on_each_member's_sign": {"agree": 4, "disagree": 0}, "on_each_pair's_order": {"agree": 6, "disagree": 0}, "mean_difference": 0.0137, "mean_absolute_difference_as_percent_of_the_mean_size": 18.8, "mean_absolute_difference_in_changes_between_members_as_percent_of_their_mean_size": 24.5}}}, {"quantity": "the lattice's mean linear strain over the dopants' density, in Å³", "methods_and_checks": ["r²SCAN in VASP 6.6.1 (our patched build): the stress of an ordered supercell, relaxed at the undoped lattice, over the host's stiffness. Against measured lattices, for 17 dopants in Si, Ge, diamond, GaAs, GaSb and two oxides, the median error in the strain over the dopants' density was 0.25 Å³, or 9%, with every sign right, which passed our check. In those oxides, Nb's in SrTiO₃ was 1% too large, and Sn's in In₂O₃ 37% too small. It has no layered host. "], "members": [{"member": "0.781% of the Ge sites (3.4×10²⁰ cm⁻³)", "note": "In HSE06, r²SCAN, TASK and LAK its effect on the Fermi level is uncertain. In HSE06, r²SCAN and TASK the undoped host has a valley further into the gap than the edge that is followed.", "r²SCAN": 2.89}, {"member": "1.56% of the Ge sites (6.8×10²⁰ cm⁻³)", "note": "In HSE06, r²SCAN and TASK the undoped host has a valley further into the gap than the edge that is followed.", "r²SCAN": 2.72}, {"member": "1.85% of the Ge sites (8.1×10²⁰ cm⁻³)", "note": "In HSE06, r²SCAN, TASK and LAK its effect on the Fermi level is uncertain. In HSE06, r²SCAN and TASK the undoped host has a valley further into the gap than the edge that is followed.", "r²SCAN": 2.57}, {"member": "3.12% of the Ge sites (1.4×10²¹ cm⁻³)", "note": "In HSE06, r²SCAN, TASK and LAK its effect on the Fermi level is uncertain. In HSE06, r²SCAN and TASK the undoped host has a valley further into the gap than the edge that is followed.", "r²SCAN": 2.31}]}]}